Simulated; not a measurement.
{"formula": "La3Mg4Si4", "space_group": "Immm", "property": "relaxed structure and formation energy", "method": {"name": "r²SCAN", "program": "dft", "known_error": "On alloys and other crystals with few anions or none in our tests, it missed measured formation enthalpies by 0.05 eV per atom and volumes by 1.5% on average. Its competing phases and elements may have used any of our builds. Put on one zero, their energies agreed within 0.13 meV per atom in nine of ten, but about one magnetic run in fifty ended in another state."}, "notes": ["A learned potential took the relaxation's first steps, and DFT finished it. No distortion of lower symmetry was looked for, except any that an order of spins or orbitals brings, so the crystal may be unstable against one.", "The hull is built from a list of measured and predicted phases of these elements, in the same method. Most of those were relaxed by a learned potential and then loosely by DFT, which in a few left the potential's cell as it was.", "The states at the Fermi level are averaged over about 0.1 eV.", "A label such as La1 counts that element's sites, in the structure's order.", "The formation energy is relative to double hcp La, hcp Mg and diamond Si.", "Our list of phases has no other structure of this formula, so none was compared."], "structure": {"cell": {"a": 4.377, "b": 4.457, "c": 26.579}, "sites": [["La", "2a", 0, 0, 0], ["La", "4j", 0.5, 0, 0.3586], ["Mg", "4i", 0, 0, 0.2502], ["Mg", "4j", 0.5, 0, 0.0929], ["Si", "4i", 0, 0, 0.4557], ["Si", "4j", 0.5, 0, 0.1895]], "relaxed_in": "r²SCAN", "before_relaxation": {"source": "a calculated one from the Open Quantum Materials Database", "space_group": "Immm", "cell": {"a": 4.334, "b": 4.452, "c": 26.685}, "sites": [["La", "2a", 0, 0, 0], ["La", "4j", 0.5, 0, 0.3583], ["Mg", "4i", 0, 0, 0.2504], ["Mg", "4j", 0.5, 0, 0.0928], ["Si", "4i", 0, 0, 0.4557], ["Si", "4j", 0.5, 0, 0.1889]]}}, "values": {"formation_energy_eV_per_atom": -0.528, "energy_above_hull_meV_per_atom": 41, "cohesive_energy_eV_per_atom": 3.92, "band_gap_eV": 0.0, "states_at_fermi_level_per_eV_per_atom": 0.47, "unenhanced_sommerfeld_coefficient_mJ_per_K2_per_mol_of_atoms": 1.1, "density_g_per_cm3": 4.01, "volume_Å3_per_atom": 23.57, "magnetic_order": "none", "dimensions_of_bonding": 3, "is_polar": false, "nearest_neighbours_Å": {"Si–Si": 2.36, "Mg–Si": 2.57, "La–Mg": 3.3, "La–Si": 3.34}, "neighbours": {"La1": "4 Mg at 3.30 Å and 8 Si at 3.34 Å", "La2": "6 Si at 3.38 Å and 8 Mg (4 at 3.38, 2 at 3.62 and 2 at 3.65 Å)", "Mg1": "4 Si (2 at 2.72 and 2 at 2.75 Å), 4 Mg at 3.12 Å and 4 La (2 at 3.62 and 2 at 3.65 Å)", "Mg2": "3 Si (1 at 2.57 and 2 at 2.58 Å) and 6 La (2 at 3.30 and 4 at 3.38 Å)", "Si1": "1 Si at 2.36 Å, 2 Mg at 2.58 Å and 6 La (4 at 3.34 and 2 at 3.38 Å)", "Si2": "5 Mg (1 at 2.57, 2 at 2.72 and 2 at 2.75 Å) and 4 La at 3.38 Å"}, "lowest_mixture_of_other_formulas": [{"formula": "La2MgSi2", "space_group": "P4/mbm", "share_of_atoms": 0.455, "formation_energy_eV_per_atom": -0.724, "structure_is_from": "the Materials Project"}, {"formula": "LaMg2Si2", "space_group": "P4/mmm", "share_of_atoms": 0.455, "formation_energy_eV_per_atom": -0.527, "structure_is_from": "the Materials Project"}, {"formula": "Mg", "share_of_atoms": 0.091}], "energy_above_that_mixture_meV_per_atom": 41}, "notes_on_the_results": {"notes": ["The relaxed crystal is itself among the listed phases, one from OQMD.", "No lower state came from starting with parallel or opposed spins."]}, "run_times": {"relaxation_and_ground_state": ["The learned potential PET-MAD, first guess at the structure, which DFT may not use (11 atoms): 10 s on 4 vCPUs (AMD EPYC).", "r²SCAN single point, 8 runs (11 atoms): from 12 s (120 k-points, light settings) to 70 s (120 k-points, spin-polarised, light settings) on 4 vCPUs (AMD EPYC), summing to 3.1 min.", "r²SCAN single point, 6 runs: from 9 s (11 atoms, 400 k-points) to 17 s (22 atoms, 120 k-points, spin-polarised, light settings) on 16 vCPUs, summing to 79 s.", "r²SCAN relaxation (11 atoms, 144 k-points, 6 steps): 11 s on 16 vCPUs (AMD EPYC).", "r²SCAN single point with band energies (11 atoms, 200 k-points, bands at 171 k-points): 17 s on 16 vCPUs (AMD EPYC).", "Together these used 42 vCPU-minutes."]}}